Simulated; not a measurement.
{"formula": "Th2PuSe3", "space_group": "P-3m1", "property": "Bader charges", "method": {"name": "r²SCAN+rVV10, with Bader's analysis of the density", "program": "our DFT code", "known_error": "In our tests on over 100 crystals, our DFT code's and VASP's mean charges of an element differed by 0.01 e in the median, and by about 0.3 e at most, in perchlorates, where our DFT code's match a calculation with all the electrons."}, "notes": ["Sites are numbered by element in the order of the structure's list, and are given only where an element's atoms differ by 0.05 e or more.", "A Bader charge is not an oxidation state: in a salt it's usually smaller, and in an alloy it also counts how the atoms share the space.", "Our own script averages the atoms' charges, and gives any maximum of the density on a bond between two like atoms of a non-metal or metalloid to those atoms.", "Electrons between the atoms, as in an electride, count as an atom's unless the density has a maximum there.", "The values leave out spin–orbit coupling.", "The remaining notes are on the crystal's structure and ground state.", "A partly filled 5f shell has several states in r²SCAN, and a calculation can end in one that is up to 0.1 eV per atom above the lowest, with another gap and another ranking of the magnetic orders. In our tests, r²SCAN's volumes for metals with moments on plutonium ran from 6% too small to 10% too large.", "The ground state's moments on plutonium are the spins alone, without the orbital moments that spin–orbit coupling brings. The real moments on plutonium, and their order, may be quite different, and in many such metals they vanish.", "DFT can miss strong correlation in the 5f bands of plutonium, so the real states at the Fermi level may be quite different.", "r²SCAN+rVV10 can give a metal moments that are too large, or that the real one lacks, and can choose the wrong order."], "caution": "The crystal's structure or ground state is in some doubt; see the notes after the results.", "values": {"mean_charges_e": {"Th": 1.71, "Pu": 1.34, "Se": -1.59}, "charges_of_unlike_sites_e": {"Se1": -1.7, "Se2": -1.53}, "mean_basin_volumes_Å3": {"Th": 24.1, "Pu": 22.1, "Se": 28.1}}, "structure": {"cell": {"a": 4.186, "c": 10.188}, "sites": [["Th", "2d", "1/3", "2/3", 0.3336], ["Pu", "1a", 0, 0, 0], ["Se", "1b", 0, 0, 0.5], ["Se", "2d", "1/3", "2/3", 0.8376]], "relaxed_in": "r²SCAN+rVV10", "starting_structure": "a guess, made by putting other elements into another crystal's structure, and relaxing or resizing it with learned potentials"}, "ground_state": {"method": "r²SCAN+rVV10", "program": "our DFT code", "energy_above_hull_meV_per_atom": 8, "magnetic_order": "antiferromagnetic"}, "notes_on_the_results": {"notes": ["The remaining notes are on the crystal's structure and ground state.", "A distortion to a lower symmetry strains the crystal by up to 1.0%, which is averaged out in the structure that is given."]}, "run_times": {"this_property": ["Our DFT code, r²SCAN+rVV10 single point with Bader charges (12 atoms, 288 k-points, spin-polarised): 3.7 min on 16 vCPUs (Intel Xeon)."]}}